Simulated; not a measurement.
{"formula": "MgCdZn2Se4", "space_group": "I-42m", "property": "phonon spectrum", "method": {"name": "harmonic phonons by finite displacements in r²SCAN+rVV10", "program": "The DFT code for the forces and phonopy 4.13 for the interpolation, with our own scripts for the force constants and sums", "known_error": "In our tests of r²SCAN on insulators without moments, the highest optical frequency at Γ, without any longitudinal shift, was typically 1.3% from the measured one (91 crystals) and the entropy at 298 K 1.2% (62), with nine in ten within about 6 and 4%, but one soft polar mode was 30% too low."}, "notes": ["The force constants are from frozen waves at 4 distinct wavevectors, on a superlattice that is at least 11 Å across.", "The LO–TO splitting is from Born charges and ε∞ found by perturbation theory with r²SCAN.", "The optical frequencies at Γ are without the shift of the longitudinal modes.", "The sums over the modes are given whether or not the crystal survives to each temperature, and leave out anharmonicity and thermal expansion.", "An instability between the calculated wavevectors could be missed, as could a weak one to a uniform strain.", "The Debye temperature is that of a Debye spectrum with the same mean frequency, and can lie far from the usual one, which rests on the sound waves.", "The dispersion's lines are in the reciprocal axes of the conventional cell, and run from Γ up to the wave that doubles the primitive cell. A point with * is interpolated, which is least sure for the lowest branches, and can make a real mode imaginary. At ζ = 0 the longitudinal modes have their shift for that direction.", "Wavevectors q are in the reciprocal axes of the conventional cell.", "The remaining notes are on the crystal's structure and ground state.", "The gap in r²SCAN+rVV10 is typically 20 to 30% too narrow, by our tests."], "values": {"has_imaginary_modes": false, "highest_frequency_cm-1": 329, "optical_frequencies_at_gamma_cm-1": [58, 58, 74, 77, 93, 93, 170, 170, 170, 176, 188, 192, 196, 196, 198, 201, 201, 205, 285, 285, 311], "highest_longitudinal_frequency_at_gamma_cm-1": 329, "frequencies_at_zone_boundary_cm-1": {"q = (0, 0, 1)": [43, 43, 55, 55, 55, 68, 75, 75, 107, 120, 178, 178, 185, 185, 195, 198, 198, 200, 200, 204, 229, 289, 289, 327], "q = (1/2, 1/2, 0)": [43, 43, 45, 48, 53, 59, 81, 87, 134, 141, 159, 167, 185, 188, 198, 198, 199, 199, 200, 205, 212, 288, 292, 313], "q = (1/2, 0, 1/2)": [47, 53, 56, 62, 73, 75, 88, 88, 110, 127, 159, 159, 185, 187, 190, 194, 195, 201, 202, 219, 221, 290, 297, 308]}, "dispersion_cm-1": {"(ζ, 0, 0)": {"ζ = 0": [0, 0, 0, 58, 58, 74, 77, 93, 93, 170, 170, 174, 176, 188, 192, 196, 198, 198, 201, 205, 222, 285, 305, 311], "ζ = 1/4*": [30, 35, 52, 60, 64, 72, 74, 90, 93, 156, 158, 179, 185, 187, 187, 194, 195, 198, 202, 211, 223, 287, 303, 307], "ζ = 1/2*": [47, 52, 54, 62, 73, 81, 82, 90, 106, 138, 143, 175, 177, 190, 191, 193, 194, 202, 203, 217, 221, 290, 299, 306], "ζ = 3/4*": [49, 50, 54, 64, 66, 73, 73, 80, 117, 123, 154, 178, 178, 191, 193, 197, 198, 201, 205, 211, 222, 290, 293, 318], "ζ = 1": [43, 43, 55, 55, 55, 68, 75, 75, 107, 120, 178, 178, 185, 185, 195, 198, 198, 200, 200, 204, 229, 289, 289, 327]}, "(ζ, ζ, 0)": {"ζ = 0": [0, 0, 0, 58, 58, 74, 77, 93, 93, 170, 170, 174, 176, 188, 192, 196, 198, 198, 201, 205, 222, 285, 305, 311], "ζ = 1/8*": [18, 26, 41, 59, 63, 71, 75, 91, 93, 160, 163, 180, 182, 186, 189, 194, 197, 200, 201, 208, 223, 286, 303, 309], "ζ = 1/4*": [33, 49, 57, 57, 69, 70, 81, 82, 93, 153, 158, 174, 185, 186, 191, 195, 196, 200, 202, 208, 222, 288, 299, 308], "ζ = 3/8*": [42, 48, 52, 52, 61, 65, 75, 89, 113, 154, 156, 167, 186, 187, 196, 197, 198, 199, 203, 204, 216, 291, 292, 311], "ζ = 1/2": [43, 43, 45, 48, 53, 59, 81, 87, 134, 141, 159, 167, 185, 188, 198, 198, 199, 199, 200, 205, 212, 288, 292, 313]}, "(0, 0, ζ)": {"ζ = 0": [0, 0, 0, 58, 58, 75, 77, 93, 93, 170, 170, 170, 176, 188, 192, 196, 196, 201, 201, 205, 225, 285, 285, 329], "ζ = 1/4*": [15, 15, 29, 58, 58, 73, 76, 90, 90, 171, 171, 171, 176, 177, 196, 196, 200, 201, 201, 204, 225, 286, 286, 329], "ζ = 1/2*": [29, 29, 53, 57, 57, 72, 73, 83, 83, 157, 175, 175, 178, 179, 197, 197, 200, 200, 201, 204, 227, 287, 287, 328], "ζ = 3/4*": [39, 39, 55, 55, 57, 69, 77, 77, 89, 137, 177, 177, 182, 182, 198, 198, 198, 199, 199, 204, 228, 289, 289, 328], "ζ = 1": [43, 43, 55, 55, 55, 68, 75, 75, 107, 120, 178, 178, 185, 185, 195, 198, 198, 200, 200, 204, 229, 289, 289, 327]}}, "density_of_states": {"bin_width_cm-1": 20, "percent_of_modes": [0, 2, 13, 13, 6, 2, 3, 6, 5, 22, 13, 2, 0, 0, 8, 4, 0]}, "mean_frequency_cm-1": 157, "mean_frequency_by_element_cm-1": {"Mg": 259, "Cd": 104, "Zn": 142, "Se": 152}, "debye_temperature_of_the_mean_frequency_K": 301, "widest_gap_cm-1": 56, "branch_groups": [{"branches": 21, "range_cm-1": [0, 229], "kinetic_energy_percent": {"Se": 54, "Zn": 28, "Cd": 14}}, {"branches": 3, "range_cm-1": [285, 329], "kinetic_energy_percent": {"Mg": 80, "Se": 19}}], "zero_point_energy_meV_per_atom": 29.2, "vibrational_free_energy_meV_per_atom": {"50 K": 28, "100 K": 23, "200 K": 1, "298 K": -32, "600 K": -176, "1000 K": -427}, "vibrational_entropy_J_per_K_mol_atoms": {"50 K": 5.5, "100 K": 14.1, "200 K": 27.7, "298 K": 36.8, "600 K": 53.7, "1000 K": 66.3}, "isochoric_heat_capacity_J_per_K_mol_atoms": {"50 K": 8.7, "100 K": 16.4, "200 K": 22.0, "298 K": 23.5, "600 K": 24.6, "1000 K": 24.8}, "isochoric_specific_heat_at_298_K_J_per_g_K": 0.323, "mean_on_site_force_constant_N_per_m": {"Mg": 106, "Cd": 97, "Zn": 94, "Se": 129}, "rms_displacement_along_one_axis_at_298_K_Å": {"Mg": 0.119, "Cd": 0.129, "Zn": 0.121, "Se": 0.107}, "rms_displacement_along_one_axis_at_0_K_Å": {"Mg": 0.06, "Cd": 0.046, "Zn": 0.05, "Se": 0.044}, "rms_displacement_by_axis_at_298_K_Å": {"Mg": {"c": 0.115, "perpendicular to c": 0.121}, "Cd": {"c": 0.125, "perpendicular to c": 0.13}, "Zn": {"c": 0.121, "perpendicular to c": 0.121}, "Se": {"c": 0.106, "perpendicular to c": 0.108}}}, "structure": {"cell": {"a": 5.795, "c": 11.774}, "sites": [["Mg", "2a", 0, 0, 0], ["Cd", "2b", 0, 0, 0.5], ["Zn", "4d", 0, 0.5, 0.25], ["Se", "8i", 0.2438, 0.2438, 0.1343]], "relaxed_in": "r²SCAN+rVV10", "starting_structure": "a calculated one from the Alexandria database"}, "ground_state": {"method": "r²SCAN+rVV10", "program": "dft", "energy_above_hull_meV_per_atom": 22, "magnetic_order": "none"}, "notes_on_the_results": {"notes": ["The zone's boundary is listed only where a wave doubles the cell. The softest mode there has 40% of its kinetic energy on Se, 39% on Cd and 19% on Zn, and moves the atoms mostly perpendicular to c. Cd moves furthest."]}, "run_times": {"this_property": ["r²SCAN+rVV10 single point, 11 runs (8 atoms, 128 k-points): 29 to 58 s each on 4 vCPUs (AMD EPYC), summing to 7.7 min.", "r²SCAN+rVV10 single point, 24 runs (16 atoms, 64 k-points): 16 to 25 s each on 16 vCPUs (AMD EPYC), summing to 7.7 min.", "r²SCAN DFPT permittivity and Born charges with their ground state (8 atoms, 75 k-points, further k-points of its own for the field's response): 64 s on 4 vCPUs (AMD EPYC).", "phonopy, phonon spectrum and thermal properties from given force constants (8 atoms): 2 s on 4 vCPUs (AMD EPYC).", "phonopy, phonon density of states from given force constants (8 atoms): 2 s on 4 vCPUs (AMD EPYC).", "phonopy, phonon dispersion from given force constants (8 atoms): 2 s on 4 vCPUs (AMD EPYC).", "Together these used 2.7 vCPU-hours."]}}